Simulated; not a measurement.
{"material": "amorphous Si₁O₁.₂₂N₀.₅₂ on SiGe", "family": "amorphous insulators on silicon, germanium and other cubic channels", "design": {"channel": "SiGe", "host": "Si", "guest": null, "share": 0.5, "nitrogen": 0.3}, "what": "one periodic stack of amorphous Si₁O₁.₂₂N₀.₅₂ and SiGe(001), with two interfaces", "formula": "Ge44N32O74Si97", "method": "A stack is periodic, with two abrupt interfaces on SiGe(001), and has no native oxide, interlayer, hydrogen or fixed charge. The insulator has just enough extra anions to take the electrons of the faces' cut bonds. The channel is an unstrained, ordered cell of eight atoms, and not a random alloy. The insulator was melted and quenched between the faces by the learned potential PET-MAD, with every mass set to 25 u, under restraints that keep the channel whole, its back bonds free of anions, the anions apart and the film unpolarised. Then r²SCAN relaxed it for up to about eight steps at one k-point, with the channel's inner planes held, and lined up the two sides by the potentials at their atoms. The insulator's edges are medians over 6 cells of the glass alone, which PET-MAD quenched and r²SCAN relaxed. They are from PBE0 with 1/ε∞ of exact exchange, in one snapshot of PET-MAD's zero-point and 300 K vibrations. The channel's edges are HSE06's at r²SCAN's lattice, with the valence edge raised as spin–orbit coupling raises r²SCAN's. The code is our DFT code, but for the channel's lattice and spin–orbit shift and the glass's ε∞, which are VASP's.", "check_against_measurements": {"summary": "This method failed its check, against internal photoemission from one group on 12 channels and photoemission from seven groups on silicon. Between channels, a change in the insulator's conduction edge over the channel's valence edge was 0.68 eV off (root mean square), where 0.5 was allowed and predicting no change gives 0.70. A change of insulator was 0.69 eV off for electrons, against 0.64, and 0.87 for holes, against 0.92. Without silica, both were about twice as far off as predicting no change. Against internal photoemission, the conduction edges of insulators other than silica lay 0.5 eV too low on silicon, on average, and 0.5 eV too high on germanium. Barriers for holes were 0.7 eV too high on average, and Al₂O₃'s and HfO₂'s on silicon 0.9 to 2.3 eV too high. Nine of the alloy channels weren't compared, SiGe among them. The channel's gap, which the barrier for electrons subtracts, is unchecked, as are the density, the permittivity and the bonds.", "properties": {}}, "caveats": ["The potential feels no long-range field, and it sets where the ions near the interface end up, and so the interface's dipole. Melting eight pairs again in r²SCAN moved their mean barriers by up to 0.7 eV, and the standard errors leave that out.", "A stack has a gap if r²SCAN gives it over 0.3 eV at its one k-point. The others are averaged in, and the mean is unsound if they are the majority.", "By our own rule, a cell is partly crystallised if its cations' strongest Bragg peak is over half a perfect crystal's. Glassy ones have 0.15 to 0.4 of it, and some lie between.", "The hybrid's gaps of these glasses can miss those of real films by about 2 eV either way. Silica's is 9.9 eV against a measured 8.9 (Afanas'ev and Stesmans, 2000)."], "this_stack": {"electron_barrier_ev": null, "hole_barrier_ev": null, "r2scan_gap_at_one_k_point_ev": 0.077}, "mean_of_all_stacks": {"electron_barrier_ev": null, "hole_barrier_ev": null, "percent_with_a_gap": 30.0}, "partly_crystallised": false, "strongest_bragg_peak_of_the_cations": 0.157, "mean_atom_of_the_channel_faces": {"bonds_to_insulator_anions": 1.938, "bonds_to_insulator_cations": 0.125, "bonds_along_the_face": 0.125, "share_with_under_four_bonds": 0.125}, "largest_force_left_ev_angstrom": 0.068, "quench_ps": 13.8, "structure_from_learned_potential": {"lattice_angstrom": [[11.106, 0.0, 0.0], [0.0, 11.106, 0.0], [0.0, 0.0, 32.459]], "sites_fractional": [["Si", 0.0072, 0.0316, 0.4296], ["Ge", 0.2348, 0.2213, 0.4242], ["Si", 0.0225, 0.4477, 0.4193], ["Ge", 0.287, 0.8049, 0.432], ["Si", 0.5457, 0.9366, 0.4417], ["Ge", 0.7779, 0.2794, 0.4299], ["Si", 0.4859, 0.5135, 0.42], ["Ge", 0.713, 0.6959, 0.4196], ["Si", 0.1373, 0.3497, 0.3737], ["Ge", 0.4075, 0.1106, 0.3908], ["Si", 0.1228, 0.8909, 0.3896], ["Ge", 0.3636, 0.6427, 0.3828], ["Si", 0.6164, 0.3742, 0.3869], ["Ge", 0.8726, 0.1284, 0.3845], ["Si", 0.6238, 0.861, 0.3812], ["Ge", 0.9028, 0.6165, 0.3892], ["Si", 0.995, 0.241, 0.3385], ["Ge", 0.255, 0.0085, 0.3449], ["Si", 0.0104, 0.7558, 0.3453], ["Ge", 0.2475, 0.5036, 0.3404], ["Si", 0.5031, 0.2489, 0.3427], ["Ge", 0.7463, 0.999, 0.3428], ["Si", 0.4986, 0.7472, 0.3395], ["Ge", 0.7472, 0.5013, 0.3454], ["Si", 0.1223, 0.125, 0.2994], ["Ge", 0.3778, 0.375, 0.2994], ["Si", 0.1223, 0.625, 0.2994], ["Ge", 0.3778, 0.875, 0.2994], ["Si", 0.6223, 0.125, 0.2994], ["Ge", 0.8778, 0.375, 0.2994], ["Si", 0.6223, 0.625, 0.2994], ["Ge", 0.8778, 0.875, 0.2994], ["Si", 0.0027, 0.0, 0.2566], ["Ge", 0.2472, 0.25, 0.2566], ["Si", 0.0027, 0.5, 0.2566], ["Ge", 0.2472, 0.75, 0.2566], ["Si", 0.5027, 0.0, 0.2566], ["Ge", 0.7472, 0.25, 0.2566], ["Si", 0.5027, 0.5, 0.2566], ["Ge", 0.7472, 0.75, 0.2566], ["Si", 0.1223, 0.375, 0.2139], ["Ge", 0.3778, 0.125, 0.2139], ["Si", 0.1223, 0.875, 0.2139], ["Ge", 0.3778, 0.625, 0.2139], ["Si", 0.6223, 0.375, 0.2139], ["Ge", 0.8778, 0.125, 0.2139], ["Si", 0.6223, 0.875, 0.2139], ["Ge", 0.8778, 0.625, 0.2139], ["Si", 0.0027, 0.25, 0.1711], ["Ge", 0.2472, 0.0, 0.1711], ["Si", 0.0027, 0.75, 0.1711], ["Ge", 0.2472, 0.5, 0.1711], ["Si", 0.5027, 0.25, 0.1711], ["Ge", 0.7472, 0.0, 0.1711], ["Si", 0.5027, 0.75, 0.1711], ["Ge", 0.7472, 0.5, 0.1711], ["Si", 0.1223, 0.125, 0.1283], ["Ge", 0.3778, 0.375, 0.1283], ["Si", 0.1223, 0.625, 0.1283], ["Ge", 0.3778, 0.875, 0.1283], ["Si", 0.6223, 0.125, 0.1283], ["Ge", 0.8778, 0.375, 0.1283], ["Si", 0.6223, 0.625, 0.1283], ["Ge", 0.8778, 0.875, 0.1283], ["Si", 0.0028, 0.9988, 0.088], ["Ge", 0.2551, 0.2396, 0.0868], ["Si", 0.9951, 0.5079, 0.0837], ["Ge", 0.2474, 0.7501, 0.0838], ["Si", 0.503, 0.006, 0.0831], ["Ge", 0.7348, 0.2633, 0.084], ["Si", 0.4967, 0.5121, 0.0866], ["Ge", 0.747, 0.7536, 0.0845], ["Si", 0.1273, 0.3714, 0.051], ["Ge", 0.3831, 0.1275, 0.0366], ["Si", 0.1097, 0.8687, 0.0441], ["Ge", 0.3917, 0.6427, 0.0392], ["Si", 0.6194, 0.4098, 0.0416], ["Ge", 0.8379, 0.0909, 0.054], ["Si", 0.6736, 0.9288, 0.0483], ["Ge", 0.8654, 0.6334, 0.0365], ["Si", 0.0843, 0.248, 0.9949], ["Ge", 0.2178, 0.9995, 0.9992], ["Si", 0.9564, 0.7997, 0.9984], ["Ge", 0.2584, 0.4892, 0.0118], ["Si", 0.4816, 0.3019, 0.002], ["Ge", 0.8105, 0.986, 0.9901], ["Si", 0.4913, 0.6977, 0.9731], ["Ge", 0.7321, 0.5326, 0.9833], ["O", 0.1114, 0.1288, 0.442], ["O", 0.305, 0.6612, 0.7929], ["Si", 0.1428, 0.1107, 0.9232], ["Si", 0.851, 0.9197, 0.7715], ["O", 0.5278, 0.7427, 0.7997], ["O", 0.6788, 0.682, 0.7426], ["O", 0.1549, 0.8443, 0.7998], ["O", 0.9756, 0.768, 0.6225], ["Si", 0.7754, 0.0652, 0.484], ["O", 0.8882, 0.2384, 0.6917], ["O", 0.0138, 0.765, 0.4656], ["O", 0.0594, 0.4195, 0.6862], ["N", 0.0389, 0.5555, 0.5779], ["O", 0.0182, 0.3233, 0.7622], ["Si", 0.7123, 0.549, 0.7583], ["O", 0.8014, 0.8822, 0.5943], ["Si", 0.1618, 0.3242, 0.7676], ["Si", 0.8787, 0.8739, 0.6363], ["O", 0.1999, 0.1459, 0.8801], ["Si", 0.637, 0.1452, 0.9434], ["N", 0.0063, 0.7687, 0.9508], ["O", 0.7674, 0.4751, 0.8822], ["Si", 0.5453, 0.5448, 0.4917], ["Si", 0.3492, 0.5064, 0.6463], ["Si", 0.0734, 0.0738, 0.652], ["O", 0.3425, 0.9034, 0.5422], ["O", 0.0947, 0.1068, 0.0093], ["O", 0.2288, 0.5035, 0.5241], ["Si", 0.9913, 0.8722, 0.5011], ["O", 0.5655, 0.8378, 0.478], ["N", 0.2999, 0.4938, 0.5994], ["O", 0.9064, 0.3777, 0.4378], ["N", 0.783, 0.1135, 0.9496], ["O", 0.6077, 0.625, 0.8777], ["Si", 0.9492, 0.7103, 0.9046], ["Si", 0.6461, 0.3263, 0.7499], ["O", 0.9079, 0.3091, 0.903], ["Si", 0.257, 0.942, 0.7944], ["N", 0.4238, 0.9811, 0.618], ["O", 0.5079, 0.651, 0.5243], ["Si", 0.6937, 0.9518, 0.7021], ["O", 0.4306, 0.6032, 0.9412], ["Si", 0.3302, 0.6115, 0.9053], ["O", 0.9462, 0.268, 0.9797], ["O", 0.4246, 0.0122, 0.8979], ["O", 0.6377, 0.2846, 0.5567], ["N", 0.4152, 0.4847, 0.468], ["N", 0.6776, 0.4728, 0.5095], ["N", 0.6422, 0.6777, 0.9634], ["Si", 0.4547, 0.1553, 0.8871], ["O", 0.6018, 0.8473, 0.9039], ["Si", 0.2985, 0.9531, 0.6457], ["O", 0.7249, 0.7192, 0.5177], ["O", 0.0582, 0.64, 0.7267], ["N", 0.2541, 0.4696, 0.9084], ["Si", 0.9061, 0.4385, 0.879], ["O", 0.2375, 0.222, 0.7405], ["N", 0.1798, 0.7216, 0.5633], ["O", 0.4265, 0.4058, 0.6741], ["O", 0.8679, 0.3659, 0.5473], ["Si", 0.4735, 0.3372, 0.8225], ["O", 0.7254, 0.8697, 0.7936], ["O", 0.3668, 0.8841, 0.8202], ["O", 0.4823, 0.1026, 0.5509], ["Si", 0.5054, 0.5095, 0.7003], ["Si", 0.2317, 0.8201, 0.5267], ["Si", 0.2575, 0.4601, 0.4791], ["N", 0.7662, 0.2239, 0.485], ["N", 0.6659, 0.5038, 0.8035], ["Si", 0.0008, 0.6215, 0.4654], ["Si", 0.6269, 0.7945, 0.7684], ["N", 0.7914, 0.2923, 0.7677], ["O", 0.3847, 0.6787, 0.8655], ["O", 0.592, 0.8821, 0.7295], ["Si", 0.1995, 0.5586, 0.5699], ["O", 0.5659, 0.0255, 0.9599], ["Si", 0.7982, 0.1847, 0.7279], ["Si", 0.4865, 0.0842, 0.6519], ["N", 0.176, 0.2429, 0.9514], ["O", 0.3953, 0.9268, 0.4392], ["N", 0.2404, 0.5806, 0.6774], ["Si", 0.3297, 0.5285, 0.7743], ["Si", 0.2521, 0.1838, 0.8362], ["Si", 0.7397, 0.3321, 0.5243], ["N", 0.5774, 0.878, 0.5594], ["O", 0.5995, 0.1637, 0.8952], ["O", 0.1266, 0.9178, 0.5123], ["N", 0.7986, 0.0279, 0.7332], ["O", 0.1886, 0.2985, 0.8157], ["O", 0.2977, 0.9783, 0.7475], ["Si", 0.1346, 0.5267, 0.71], ["O", 0.7749, 0.8648, 0.6713], ["Si", 0.6656, 0.7152, 0.911], ["Si", 0.9009, 0.3946, 0.782], ["O", 0.2404, 0.3198, 0.468], ["Si", 0.7781, 0.5852, 0.5256], ["N", 0.947, 0.9541, 0.808], ["O", 0.129, 0.5179, 0.9772], ["Si", 0.2937, 0.3401, 0.9375], ["Si", 0.9492, 0.6689, 0.7594], ["Si", 0.6501, 0.5019, 0.8533], ["Si", 0.028, 0.7148, 0.5784], ["Si", 0.397, 0.7411, 0.8207], ["O", 0.3527, 0.0816, 0.6799], ["Si", 0.573, 0.1786, 0.5814], ["N", 0.2078, 0.4624, 0.7519], ["O", 0.5356, 0.2915, 0.7801], ["O", 0.4307, 0.5571, 0.7404], ["N", 0.9162, 0.9872, 0.4721], ["O", 0.9982, 0.1014, 0.9209], ["Si", 0.9133, 0.465, 0.5835], ["Si", 0.5885, 0.774, 0.5215], ["Si", 0.337, 0.6986, 0.6785], ["O", 0.392, 0.2468, 0.9195], ["Si", 0.1311, 0.554, 0.9284], ["O", 0.9535, 0.7929, 0.5416], ["Si", 0.7048, 0.9587, 0.5709], ["O", 0.124, 0.0604, 0.6989], ["O", 0.6571, 0.2173, 0.7153], ["N", 0.8685, 0.5339, 0.7582], ["O", 0.9528, 0.9975, 0.6446], ["N", 0.638, 0.4584, 0.7211], ["Si", 0.9038, 0.2027, 0.9367], ["N", 0.2857, 0.8311, 0.6715], ["N", 0.3618, 0.3846, 0.9828], ["N", 0.1861, 0.9668, 0.9412], ["N", 0.9929, 0.5552, 0.9026], ["O", 0.6586, 0.0323, 0.4537], ["N", 0.4039, 0.2068, 0.8409], ["O", 0.0593, 0.2153, 0.6409], ["N", 0.1181, 0.5268, 0.4536], ["O", 0.4382, 0.8325, 0.9601], ["O", 0.9062, 0.3921, 0.6265], ["O", 0.8091, 0.5694, 0.5742], ["O", 0.508, 0.2075, 0.6254], ["N", 0.4627, 0.6214, 0.6634], ["Si", 0.1282, 0.8281, 0.9224], ["O", 0.2138, 0.071, 0.8092], ["N", 0.2089, 0.6923, 0.9222], ["O", 0.8997, 0.5762, 0.4968], ["Si", 0.9765, 0.3196, 0.6633], ["O", 0.6737, 0.0802, 0.5956], ["O", 0.6038, 0.0329, 0.6734], ["Si", 0.5048, 0.9279, 0.929], ["O", 0.7615, 0.0061, 0.5283], ["O", 0.8933, 0.7978, 0.7434], ["Si", 0.2516, 0.0905, 0.7206], ["O", 0.5853, 0.2578, 0.9694], ["O", 0.3775, 0.4406, 0.8101], ["O", 0.8072, 0.7293, 0.9009], ["O", 0.9841, 0.6983, 0.8074], ["Si", 0.0255, 0.8353, 0.824], ["O", 0.5506, 0.3921, 0.8607], ["N", 0.0403, 0.8125, 0.8772], ["O", 0.2702, 0.7511, 0.4837], ["N", 0.596, 0.6023, 0.4434], ["O", 0.181, 0.0135, 0.6244], ["Si", 0.4503, 0.9647, 0.5672], ["O", 0.9373, 0.4143, 0.8307]]}, "structure_after_r2scan": {"lattice_angstrom": [[11.106, 0.0, 0.0], [0.0, 11.106, 0.0], [0.0, 0.0, 32.459]], "sites_fractional": [["Si", 0.0141, 0.0234, 0.4302], ["Ge", 0.2372, 0.2155, 0.4236], ["Si", 0.0234, 0.439, 0.4215], ["Ge", 0.2944, 0.796, 0.4327], ["Si", 0.555, 0.9172, 0.443], ["Ge", 0.779, 0.2692, 0.4301], ["Si", 0.4895, 0.5034, 0.4201], ["Ge", 0.7126, 0.6725, 0.4132], ["Si", 0.1362, 0.3462, 0.3741], ["Ge", 0.4087, 0.1072, 0.3906], ["Si", 0.1296, 0.884, 0.3907], ["Ge", 0.3668, 0.6341, 0.3837], ["Si", 0.6172, 0.3648, 0.3866], ["Ge", 0.8754, 0.12, 0.3852], ["Si", 0.6274, 0.8468, 0.3806], ["Ge", 0.9098, 0.6126, 0.391], ["Si", 0.9931, 0.2388, 0.3388], ["Ge", 0.2549, 0.0066, 0.3449], ["Si", 0.0121, 0.7542, 0.3454], ["Ge", 0.2459, 0.501, 0.3404], ["Si", 0.4996, 0.2454, 0.342], ["Ge", 0.7444, 0.9944, 0.3429], ["Si", 0.4952, 0.7436, 0.339], ["Ge", 0.7442, 0.4993, 0.3459], ["Si", 0.1223, 0.125, 0.2994], ["Ge", 0.3778, 0.375, 0.2994], ["Si", 0.1223, 0.625, 0.2994], ["Ge", 0.3778, 0.875, 0.2994], ["Si", 0.6223, 0.125, 0.2994], ["Ge", 0.8778, 0.375, 0.2994], ["Si", 0.6223, 0.625, 0.2994], ["Ge", 0.8778, 0.875, 0.2994], ["Si", 0.0027, 0.0, 0.2566], ["Ge", 0.2472, 0.25, 0.2566], ["Si", 0.0027, 0.5, 0.2566], ["Ge", 0.2472, 0.75, 0.2566], ["Si", 0.5027, 0.0, 0.2566], ["Ge", 0.7472, 0.25, 0.2566], ["Si", 0.5027, 0.5, 0.2566], ["Ge", 0.7472, 0.75, 0.2566], ["Si", 0.1223, 0.375, 0.2139], ["Ge", 0.3778, 0.125, 0.2139], ["Si", 0.1223, 0.875, 0.2139], ["Ge", 0.3778, 0.625, 0.2139], ["Si", 0.6223, 0.375, 0.2139], ["Ge", 0.8778, 0.125, 0.2139], ["Si", 0.6223, 0.875, 0.2139], ["Ge", 0.8778, 0.625, 0.2139], ["Si", 0.0027, 0.25, 0.1711], ["Ge", 0.2472, 0.0, 0.1711], ["Si", 0.0027, 0.75, 0.1711], ["Ge", 0.2472, 0.5, 0.1711], ["Si", 0.5027, 0.25, 0.1711], ["Ge", 0.7472, 0.0, 0.1711], ["Si", 0.5027, 0.75, 0.1711], ["Ge", 0.7472, 0.5, 0.1711], ["Si", 0.1223, 0.125, 0.1283], ["Ge", 0.3778, 0.375, 0.1283], ["Si", 0.1223, 0.625, 0.1283], ["Ge", 0.3778, 0.875, 0.1283], ["Si", 0.6223, 0.125, 0.1283], ["Ge", 0.8778, 0.375, 0.1283], ["Si", 0.6223, 0.625, 0.1283], ["Ge", 0.8778, 0.875, 0.1283], ["Si", 0.0026, 0.9998, 0.0879], ["Ge", 0.2558, 0.2381, 0.0866], ["Si", 0.9976, 0.504, 0.0844], ["Ge", 0.246, 0.7492, 0.0847], ["Si", 0.5029, 0.0046, 0.0832], ["Ge", 0.7378, 0.2601, 0.0846], ["Si", 0.4945, 0.5129, 0.0869], ["Ge", 0.7446, 0.7523, 0.0845], ["Si", 0.1246, 0.3668, 0.0506], ["Ge", 0.3813, 0.1212, 0.0358], ["Si", 0.108, 0.8653, 0.045], ["Ge", 0.3827, 0.6368, 0.0396], ["Si", 0.6105, 0.3964, 0.0437], ["Ge", 0.8342, 0.0852, 0.0545], ["Si", 0.6743, 0.928, 0.049], ["Ge", 0.879, 0.637, 0.0379], ["Si", 0.079, 0.2409, 0.9956], ["Ge", 0.2154, 0.994, 0.0002], ["Si", 0.9586, 0.802, 0.9974], ["Ge", 0.2549, 0.4819, 0.0112], ["Si", 0.4766, 0.2922, 0.0014], ["Ge", 0.8103, 0.9843, 0.9905], ["Si", 0.4802, 0.6911, 0.9755], ["Ge", 0.7133, 0.5479, 0.999], ["O", 0.1171, 0.1211, 0.4428], ["O", 0.2894, 0.6458, 0.7946], ["Si", 0.1405, 0.1022, 0.9245], ["Si", 0.8402, 0.9049, 0.7721], ["O", 0.5072, 0.7429, 0.7955], ["O", 0.6688, 0.6676, 0.743], ["O", 0.1375, 0.8377, 0.7939], ["O", 0.9784, 0.75, 0.6221], ["Si", 0.7805, 0.0516, 0.4834], ["O", 0.8795, 0.2249, 0.6916], ["O", 0.0192, 0.7534, 0.4657], ["O", 0.0524, 0.4043, 0.6872], ["N", 0.0417, 0.5387, 0.5778], ["O", 0.0123, 0.3059, 0.7625], ["Si", 0.7035, 0.5369, 0.7608], ["O", 0.8126, 0.8766, 0.5939], ["Si", 0.1563, 0.3094, 0.7676], ["Si", 0.8844, 0.8578, 0.6363], ["O", 0.1942, 0.1418, 0.8815], ["Si", 0.6325, 0.1383, 0.9431], ["N", 0.0094, 0.7603, 0.9509], ["O", 0.7635, 0.4585, 0.8847], ["Si", 0.5525, 0.532, 0.4916], ["Si", 0.3439, 0.4863, 0.6486], ["Si", 0.0789, 0.0567, 0.6538], ["O", 0.3491, 0.8833, 0.5438], ["O", 0.0935, 0.1019, 0.0118], ["O", 0.238, 0.4876, 0.5253], ["Si", 0.998, 0.8606, 0.5015], ["O", 0.5733, 0.8222, 0.4798], ["N", 0.2966, 0.4713, 0.6017], ["O", 0.9066, 0.3695, 0.439], ["N", 0.7787, 0.1071, 0.9489], ["O", 0.6067, 0.6116, 0.8837], ["Si", 0.9492, 0.7007, 0.905], ["Si", 0.6397, 0.3086, 0.7501], ["O", 0.9136, 0.2993, 0.9032], ["Si", 0.2466, 0.9293, 0.7954], ["N", 0.4279, 0.9651, 0.6193], ["O", 0.5142, 0.636, 0.5249], ["Si", 0.6962, 0.9356, 0.7], ["O", 0.4278, 0.5978, 0.942], ["Si", 0.3306, 0.5997, 0.9048], ["O", 0.9405, 0.2591, 0.9805], ["O", 0.4215, 0.9999, 0.8986], ["O", 0.6374, 0.2714, 0.5556], ["N", 0.4206, 0.4749, 0.468], ["N", 0.6839, 0.4589, 0.5092], ["N", 0.6356, 0.669, 0.9685], ["Si", 0.4487, 0.1435, 0.8876], ["O", 0.6009, 0.836, 0.9088], ["Si", 0.3031, 0.9379, 0.6472], ["O", 0.7315, 0.7043, 0.5192], ["O", 0.0504, 0.6249, 0.728], ["N", 0.2535, 0.4592, 0.909], ["Si", 0.9033, 0.4275, 0.8787], ["O", 0.2378, 0.2082, 0.7419], ["N", 0.1837, 0.7036, 0.5634], ["O", 0.4177, 0.3876, 0.6781], ["O", 0.8705, 0.3489, 0.5473], ["Si", 0.4682, 0.3274, 0.8241], ["O", 0.7123, 0.8571, 0.793], ["O", 0.3409, 0.8649, 0.8263], ["O", 0.4856, 0.0846, 0.5515], ["Si", 0.4973, 0.4944, 0.7027], ["Si", 0.2373, 0.8036, 0.5274], ["Si", 0.2645, 0.448, 0.4798], ["N", 0.7684, 0.2102, 0.4847], ["N", 0.6589, 0.5063, 0.8074], ["Si", 0.0127, 0.6104, 0.469], ["Si", 0.6158, 0.7836, 0.7661], ["N", 0.7852, 0.2777, 0.7677], ["O", 0.3906, 0.6574, 0.8644], ["O", 0.5899, 0.8687, 0.7261], ["Si", 0.2025, 0.5401, 0.5709], ["O", 0.5603, 0.0208, 0.9611], ["Si", 0.7918, 0.1692, 0.728], ["Si", 0.4911, 0.0704, 0.6519], ["N", 0.1722, 0.235, 0.9529], ["O", 0.4052, 0.9163, 0.4402], ["N", 0.2335, 0.5677, 0.6779], ["Si", 0.32, 0.515, 0.7751], ["Si", 0.2452, 0.1724, 0.8368], ["Si", 0.7423, 0.3176, 0.524], ["N", 0.5841, 0.862, 0.5614], ["O", 0.5935, 0.1545, 0.8953], ["O", 0.1336, 0.9033, 0.5134], ["N", 0.7954, 0.0126, 0.7332], ["O", 0.1811, 0.2858, 0.816], ["O", 0.3048, 0.9702, 0.7513], ["Si", 0.1274, 0.5131, 0.7102], ["O", 0.7785, 0.846, 0.6706], ["Si", 0.6649, 0.7047, 0.9152], ["Si", 0.8954, 0.3792, 0.7817], ["O", 0.2482, 0.3078, 0.4685], ["Si", 0.7837, 0.5702, 0.5261], ["N", 0.9316, 0.9387, 0.8104], ["O", 0.1269, 0.5133, 0.9766], ["Si", 0.2902, 0.3293, 0.9378], ["Si", 0.9416, 0.6531, 0.7605], ["Si", 0.645, 0.4918, 0.8566], ["Si", 0.0317, 0.6982, 0.578], ["Si", 0.3843, 0.7266, 0.8206], ["O", 0.3603, 0.0675, 0.6816], ["Si", 0.5763, 0.1642, 0.5808], ["N", 0.2001, 0.4481, 0.7522], ["O", 0.5352, 0.2796, 0.7831], ["O", 0.4226, 0.5471, 0.7421], ["N", 0.9239, 0.9764, 0.4724], ["O", 0.996, 0.0898, 0.9239], ["Si", 0.9165, 0.4476, 0.5834], ["Si", 0.5954, 0.7585, 0.5233], ["Si", 0.3319, 0.6837, 0.6777], ["O", 0.388, 0.2319, 0.9217], ["Si", 0.1303, 0.545, 0.9273], ["O", 0.9593, 0.7787, 0.5414], ["Si", 0.711, 0.9465, 0.5705], ["O", 0.1321, 0.0428, 0.7003], ["O", 0.6485, 0.1991, 0.7164], ["N", 0.8598, 0.5191, 0.7594], ["O", 0.9599, 0.9779, 0.6476], ["N", 0.6285, 0.4435, 0.7246], ["Si", 0.9012, 0.194, 0.9368], ["N", 0.2888, 0.8204, 0.6756], ["N", 0.3594, 0.3775, 0.9828], ["N", 0.1851, 0.9589, 0.9423], ["N", 0.9901, 0.5454, 0.9025], ["O", 0.6634, 0.0174, 0.4535], ["N", 0.3967, 0.1968, 0.842], ["O", 0.0594, 0.198, 0.6436], ["N", 0.1236, 0.5133, 0.4558], ["O", 0.4331, 0.8272, 0.9628], ["O", 0.9068, 0.3734, 0.626], ["O", 0.8133, 0.5525, 0.5747], ["O", 0.5114, 0.1928, 0.6249], ["N", 0.4561, 0.6019, 0.6648], ["Si", 0.1295, 0.8189, 0.9215], ["O", 0.2026, 0.056, 0.8123], ["N", 0.2095, 0.6827, 0.9205], ["O", 0.9071, 0.564, 0.498], ["Si", 0.973, 0.3027, 0.6639], ["O", 0.6812, 0.0701, 0.5941], ["O", 0.6132, 0.0201, 0.6705], ["Si", 0.5008, 0.92, 0.9309], ["O", 0.7643, 0.989, 0.5269], ["O", 0.8847, 0.7823, 0.7452], ["Si", 0.2584, 0.0774, 0.7219], ["O", 0.585, 0.2526, 0.9698], ["O", 0.3707, 0.4275, 0.8106], ["O", 0.8063, 0.7188, 0.906], ["O", 0.9773, 0.683, 0.8087], ["Si", 0.0175, 0.8218, 0.8234], ["O", 0.5432, 0.3832, 0.8629], ["N", 0.0382, 0.8029, 0.8769], ["O", 0.2761, 0.7374, 0.4839], ["N", 0.6018, 0.5894, 0.4436], ["O", 0.1866, 0.9997, 0.6255], ["Si", 0.4556, 0.9474, 0.5684], ["O", 0.9309, 0.4019, 0.8305]]}, "definitions": "The barrier for holes is the channel's valence edge less the insulator's, and that for electrons is the insulator's conduction edge less the channel's. By our own rule, the glass's valence edge passes over one filled level for every 20 anions, which in oxides usually puts it 0.2 to 0.7 eV under the highest, and with nitrogen can put it further. Its conduction edge passes over up to as many empty levels that are spread over fewer than ten atoms.", "notes_on_the_results": {"why_null": "Most of this design's stacks have no gap, so charge can cross their interfaces and pin the line-up. The mean barriers are left null, as are those of each stack with no gap."}, "run_times": ["r²SCAN and HSE06 on the channel's crystal in our DFT code (8 atoms): 40 s on 16 vCPUs (AMD EPYC).", "melt, quench and vibrations of the glass with PET-MAD, 6 runs (118 atoms): 2,823 to 2,901 s each on 4 vCPUs (AMD EPYC).", "r²SCAN relaxation of the glass in our DFT code, 6 runs (118 atoms): 81 to 374 s each on 16 vCPUs (AMD EPYC, Intel Xeon).", "levels of the glass in our DFT code, once with HSE06 and twice with dielectric-dependent PBE0, 6 runs (118 atoms): 159 to 203 s each on 16 vCPUs (AMD EPYC).", "melt and quench of the insulator on the channel with PET-MAD, 10 runs (247 atoms): 630 to 1,449 s each on 16 vCPUs (AMD EPYC, Intel Xeon).", "r²SCAN relaxation of the stack in our DFT code, 10 runs (247 atoms): 194 to 382 s each on 16 vCPUs (AMD EPYC, Intel Xeon)."]}